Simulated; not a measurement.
{"formula": "Ba2CuIrO6", "space_group": "I4/m", "property": "infrared spectrum", "method": {"name": "r²SCAN, from the harmonic vibrations at Γ and the Born charges, with those charges from Berry phases, and with the electronic permittivity in HSE06", "program": "dft", "known_error": "In our tests of r²SCAN on 200 measured infrared and Raman lines of 41 crystals, half of the frequencies were within 1.6% and nine in ten within 7%, soft ones worst, but no intensity was compared with a measurement; none of those tests was on a magnet."}, "notes": ["In our tests HSE06's electronic permittivity was 5% below the measured one in MnO, and 7 to 25% below PBEsol+U's in four oxides.", "By symmetry, the optical modes are 3Ag + 3Bg + 3Eg, seen in Raman spectra alone; 4Au + 5Eu, seen in infrared spectra alone; and Bu, seen in neither.", "Only a few kinds of bond are examined in naming a mode's motion, so it may also stretch others.", "The magnetic order has less symmetry than the atoms, and the modes are averaged over its domains, so any splitting that it causes is left out.", "The lines are at their harmonic, transverse frequencies. Stability away from Γ wasn't calculated. Intensities are areas, averaged over directions and for a mole of the formula as it's written. A relative one has the largest as 100, and is null where symmetry forbids the line. Brackets give the direction of the field that is absorbed. Only the main shares of the kinetic energy are given.", "The values leave out spin–orbit coupling.", "The remaining notes are on the crystal's structure and ground state.", "The magnetic orders were compared without spin–orbit coupling, which is strong on Ir, and can change which is lowest.", "r²SCAN can choose the wrong magnetic order, or give one to a crystal that really has none."], "caution": "The crystal's structure or ground state is in some doubt; see the notes after the results.", "structure": {"cell": {"a": 5.53, "c": 8.709}, "sites": [["Ba", "4d", 0, 0.5, 0.25], ["Cu", "2a", 0, 0, 0], ["Ir", "2b", 0, 0, 0.5], ["O", "4e", 0, 0, 0.2785], ["O", "8h", 0.2308, 0.2727, 0]], "relaxed_in": "r²SCAN", "starting_structure": "a calculated one, made by putting other elements into a structure from the Materials Project or the Crystallography Open Database and relaxing it with the learned potential PET-OMat"}, "values": {"infrared_active_lines": 9, "strongest_line_cm-1": 568, "its_intensity_km_per_mol": 4368, "total_intensity_km_per_mol": 11107, "highest_polar_longitudinal_frequency_cm-1": 709, "lines": [{"frequency_cm-1": 104, "symmetry": "Bg", "relative_intensity": null, "raman_active": true, "kinetic_energy": "Ba 100%"}, {"frequency_cm-1": 107, "symmetry": "Au (∥ c)", "relative_intensity": 15, "raman_active": false, "kinetic_energy": "Cu 51%, O 22%, Ir 18%"}, {"frequency_cm-1": 108, "symmetry": "Eg", "relative_intensity": null, "raman_active": true, "kinetic_energy": "Ba 57%, O 43%"}, {"frequency_cm-1": 116, "symmetry": "Ag", "relative_intensity": null, "raman_active": true, "kinetic_energy": "O 100%"}, {"frequency_cm-1": 125, "symmetry": "Eu (⊥ c)", "relative_intensity": 3, "raman_active": false, "kinetic_energy": "Ba 55%, Ir 27%"}, {"frequency_cm-1": 130, "symmetry": "Au (∥ c)", "relative_intensity": 0, "raman_active": false, "kinetic_energy": "Ba 47%, Cu 38%"}, {"frequency_cm-1": 149, "symmetry": "Eg", "relative_intensity": null, "raman_active": true, "kinetic_energy": "O 58%, Ba 42%"}, {"frequency_cm-1": 216, "symmetry": "Eu (⊥ c)", "relative_intensity": 38, "raman_active": false, "kinetic_energy": "Cu 59%, O 34%"}, {"frequency_cm-1": 219, "symmetry": "Bu", "relative_intensity": null, "raman_active": false, "kinetic_energy": "O 100%"}, {"frequency_cm-1": 270, "symmetry": "Eu (⊥ c)", "relative_intensity": 1, "raman_active": false, "kinetic_energy": "O 79%"}, {"frequency_cm-1": 298, "symmetry": "Au (∥ c)", "relative_intensity": 14, "raman_active": false, "kinetic_energy": "O 71%, Ir 28%"}, {"frequency_cm-1": 313, "symmetry": "Eu (⊥ c)", "relative_intensity": 51, "raman_active": false, "kinetic_energy": "O 69%, Ir 25%"}, {"frequency_cm-1": 358, "symmetry": "Eg", "relative_intensity": null, "raman_active": true, "kinetic_energy": "O 100%"}, {"frequency_cm-1": 367, "symmetry": "Bg", "relative_intensity": null, "raman_active": true, "kinetic_energy": "O 100%"}, {"frequency_cm-1": 524, "symmetry": "Bg", "relative_intensity": null, "raman_active": true, "kinetic_energy": "O 100%", "motion": "stretches Ir–O and Cu–O"}, {"frequency_cm-1": 535, "symmetry": "Ag", "relative_intensity": null, "raman_active": true, "kinetic_energy": "O 100%", "motion": "stretches Ir–O"}, {"frequency_cm-1": 568, "symmetry": "Eu (⊥ c)", "relative_intensity": 100, "raman_active": false, "kinetic_energy": "O 96%", "motion": "stretches Ir–O and Cu–O"}, {"frequency_cm-1": 573, "symmetry": "Au (∥ c)", "relative_intensity": 32, "raman_active": false, "kinetic_energy": "O 88%", "motion": "stretches Ir–O"}, {"frequency_cm-1": 710, "symmetry": "Ag", "relative_intensity": null, "raman_active": true, "kinetic_energy": "O 100%", "motion": "stretches Ir–O and Cu–O"}]}, "ground_state": {"method": "r²SCAN", "program": "dft", "energy_above_hull_meV_per_atom": 14, "magnetic_order": "antiferromagnetic"}, "notes_on_the_results": {"notes": ["The Born charges, as means over directions and each element's atoms, are 2.80 for Ba, 3.28 for Cu, 6.80 for Ir and −2.62 for O. A line's dipole needn't follow from the mean Born charges, since their principal values run from 2.36 to 3.75 for Cu and from −4.80 to −1.56 for O.", "The remaining notes are on the crystal's structure and ground state.", "In its magnetic order, a distortion shifts atoms by up to 0.03 Å, which is averaged out in the structure that is given.", "Without a U, the gap in r²SCAN of a compound with moments on an open d shell can be several times too narrow."]}, "run_times": {"this_property": ["r²SCAN finite-difference Γ-point phonons with their ground state (20 atoms, 168 k-points, spin-polarised): 17 min on 16 vCPUs (AMD EPYC).", "r²SCAN single point with Berry-phase polarisation, 61 runs (20 atoms, 196 k-points, spin-polarised): 36 s to 2.7 min each on 16 vCPUs, summing to 87 min.", "HSE06 single point (20 atoms, 32 k-points, spin-polarised): 2.0 min on 16 vCPUs (Intel Xeon).", "HSE06 DFPT permittivity and Born charges with their ground state (20 atoms, 32 k-points, further k-points of its own for the field's response, spin-polarised): 17 min on 32 vCPUs (Intel Xeon).", "Together these used 37 vCPU-hours."]}}